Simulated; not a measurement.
{"series": "Ru(C2H5)Cp(CO)2* → RuCp(CO)2* + C2H5* (Cp is cyclopentadienyl, C5H5) on Ru(0001)", "what_changes": "the layer that covers the face", "about": "These values are gathered from the members' own records, and the series may have further members that aren't given here. A pair of members is compared in the methods that have both. The methods disagree on it if two put it in opposite orders, each by more than any stated margin, and it's otherwise too close to tell if one is within that margin. Signs are counted likewise. A percentage is null where the mean size is within the margin. Agreement between methods doesn't show that they're right.", "quantities": [{"quantity": "the top above the free molecule, in eV", "methods_and_checks": ["Plane-wave PAW DFT. rev-vdW-DF2 made the structures and vibrations, from starts that learned potentials proposed, and r²SCAN+rVV10, optB88-vdW and RPBE are single points on those structures. optB88-vdW is close kin to rev-vdW-DF2, so their agreement shows little. RPBE has no dispersion, so it binds large fragments too weakly, to the slab and to each other. A star marks what is adsorbed. Energies are electronic, with no zero-point energy unless they say so. PET-MAD ran with D3 dispersion. A covered cell keeps its whole layer, and no barrier to getting through that is counted. Against 15 barriers of small molecules on Ru, Rh, Ir and NiAl, derived from measurements (three are those of functionals that match molecular beams, one of them RPBE), the mean absolute error was 0.41 eV (46% of the mean size) in rev-vdW-DF2, 0.50 (55%) in r²SCAN+rVV10, 0.35 (39%) in optB88-vdW and 0.16 (18%) in RPBE. On average rev-vdW-DF2 put the 7 from the gas 0.56 eV (77%) too low, the 5 splittings on the surface 0.29 eV (31%) too low and the 3 recombinations 0.28 eV (22%) too high. In rev-vdW-DF2, 29 differences between them of over 0.2 eV (0.87 on average) were 58% off, and 86% had the right sign. So rev-vdW-DF2 missed our pass mark (0.2 eV and 25%, with differences under 50% off and 85% right in sign). RPBE met it. Trends between faces are barely tested. No measured case had a halogen, a precursor or a large ligand, or was on Mo or a silicide. That check is of clean faces. Among spectators only two values were checked, water's binding among O on Ru and CO's barrier to burning among O on Rh (with 0.44 of a layer, against the measured 0.5), and the mean absolute error was 0.18 eV (20% of the mean size) in rev-vdW-DF2, 0.33 (37%) in r²SCAN+rVV10, 0.18 (21%) in optB88-vdW and 0.27 (30%) in RPBE. These are too few for a pass."], "members": [{"member": "none", "rev-vdW-DF2": -2.37, "r²SCAN+rVV10": -2.91, "optB88-vdW": -2.15, "RPBE": 0.31}, {"member": "(Cp)*, 2 in the cell, or 1.3 a nm² (Cp is cyclopentadienyl, C5H5)", "rev-vdW-DF2": -2.31, "r²SCAN+rVV10": -2.83, "optB88-vdW": -2.2, "RPBE": 0.45}, {"member": "(Cp)*, 3 in the cell, or 1.9 a nm² (Cp is cyclopentadienyl, C5H5)", "rev-vdW-DF2": -2.1, "r²SCAN+rVV10": -2.64, "optB88-vdW": -1.95, "RPBE": 1.15}, {"member": "C2H5*, 5 in the cell, or 3.1 a nm²", "note": "Its own record lists doubts.", "rev-vdW-DF2": -1.84, "r²SCAN+rVV10": -2.3, "optB88-vdW": -2.03, "RPBE": 1.1}, {"member": "NH*, 6 in the cell, or 3.8 a nm²", "rev-vdW-DF2": -1.57, "r²SCAN+rVV10": -2.05, "optB88-vdW": -1.45, "RPBE": 1.06}, {"member": "C2H5*, 8 in the cell, or 5.0 a nm²", "note": "Its own record lists doubts. ", "rev-vdW-DF2": -0.33, "r²SCAN+rVV10": -0.87, "optB88-vdW": -0.59, "RPBE": 3.28}, {"member": "O*, 8 in the cell, or 5.0 a nm²", "note": "Its own record lists doubts.", "rev-vdW-DF2": -1.49, "r²SCAN+rVV10": -1.93, "optB88-vdW": -1.28, "RPBE": 1.32}, {"member": "CO*, 12 in the cell, or 7.5 a nm²", "rev-vdW-DF2": -2.0, "r²SCAN+rVV10": -2.49, "optB88-vdW": -1.71, "RPBE": 2.34}, {"member": "H*, 12 in the cell, or 7.5 a nm²", "rev-vdW-DF2": -1.99, "r²SCAN+rVV10": -2.49, "optB88-vdW": -1.77, "RPBE": 0.72}, {"member": "NH*, 12 in the cell, or 7.5 a nm²", "note": "Its own record lists doubts. ", "rev-vdW-DF2": -0.92, "r²SCAN+rVV10": -1.51, "optB88-vdW": -0.81, "RPBE": 2.2}, {"member": "H*, 16 in the cell, or 10.1 a nm²", "note": "Its own record lists doubts.", "rev-vdW-DF2": -1.93, "r²SCAN+rVV10": -2.4, "optB88-vdW": -1.79, "RPBE": 0.7}, {"member": "O*, 16 in the cell, or 10.1 a nm²", "note": "The Ru–C distance is already 2.66 Å in the minimum before this saddle, which is past what counts as a bond. Its own record lists doubts.", "rev-vdW-DF2": -0.31, "r²SCAN+rVV10": -0.59, "optB88-vdW": -0.54, "RPBE": 1.41}], "agreement": {"margin": 0.05, "all methods but RPBE": {"on_each_member's_sign": {"agree": 12, "disagree": 0}, "on_each_pair's_order": {"agree": 57, "disagree": 5, "too_close_to_tell": 4}}, "all methods": {"on_each_member's_sign": {"agree": 0, "disagree": 12}, "on_each_pair's_order": {"agree": 48, "disagree": 14, "too_close_to_tell": 4}}, "r²SCAN+rVV10 against rev-vdW-DF2": {"on_each_member's_sign": {"agree": 12, "disagree": 0}, "on_each_pair's_order": {"agree": 64, "disagree": 0, "too_close_to_tell": 2}, "mean_difference": -0.487, "mean_absolute_difference_as_percent_of_the_mean_size": 30.5, "mean_absolute_difference_in_changes_between_members_as_percent_of_their_mean_size": 10.2}, "optB88-vdW against rev-vdW-DF2": {"on_each_member's_sign": {"agree": 12, "disagree": 0}, "on_each_pair's_order": {"agree": 57, "disagree": 5, "too_close_to_tell": 4}, "mean_difference": 0.0742, "mean_absolute_difference_as_percent_of_the_mean_size": 11.7, "mean_absolute_difference_in_changes_between_members_as_percent_of_their_mean_size": 25.9}, "RPBE against rev-vdW-DF2": {"on_each_member's_sign": {"agree": 0, "disagree": 12}, "on_each_pair's_order": {"agree": 51, "disagree": 10, "too_close_to_tell": 5}, "mean_difference": 2.93, "mean_absolute_difference_as_percent_of_the_mean_size": 183.7, "mean_absolute_difference_in_changes_between_members_as_percent_of_their_mean_size": 85.3}}}]}